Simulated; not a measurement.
{"formula": "BaCuSb", "space_group": "P6_3/mmc", "property": "Seebeck coefficient against doping and temperature", "of": {"carriers": "holes"}, "method": {"name": "Boltzmann equation at a constant relaxation time, on r²SCAN's bands with spin–orbit coupling and without rVV10", "program": "The DFT code and BoltzTraP2 26.3.1", "known_error": "In our tests on six undoped semimetals at 300 K, it had the wrong sign in four, and missed the measured coefficients by 9 to 177 μV/K. In later tests with the DFT code on ScAs and WSi₂, whose bands overlap by over 1 eV, it had the right signs, and missed their small coefficients by up to 7 μV/K. Our only test on a doped crystal whose bands overlap by over 0.1 eV in r²SCAN was Cu₃SbSe₄, which is really a semiconductor, and there it missed measured coefficients by up to 340 μV/K. Our checks add no k-points between the lines that a note describes, so a value can occasionally be off by several times what they show, above all where many bands cross near an edge, as in a supercell."}, "notes": ["Each mass is that of one parabolic band with as many holes and the same conductivity or Seebeck coefficient. Those are of the holes alone, and count the undoped crystal's own among them.", "The values without an axis are for grains of all orientations side by side.", "While one sign of carrier conducts, the coefficient depends on how the relaxation time changes with energy, and not on its length. The second set of values has scattering in proportion to the density of states, which in doped crystals missed measurements by more, nearly always falling short, and sometimes had the wrong sign. Among undoped semimetals it had the measured sign in CoSi, NbP, NbAs, TaAs and ScAs, but on r²SCAN's bands not in Fe₂VAl.", "Doping only moves the Fermi level in the static crystal's bands, which is crude at 10²¹ per cm³. Phonon drag and polarons are left out, and whether the crystal can be so doped or so heated isn't calculated."], "caution": "Some of these results are doubtful; see the notes after them.", "structure": {"cell": {"a": 4.572, "c": 9.517}, "sites": [["Ba", "2a", 0, 0, 0], ["Cu", "2c", "1/3", "2/3", 0.25], ["Sb", "2d", "1/3", "2/3", 0.75]], "relaxed_in": "r²SCAN+rVV10", "starting_structure": "a calculated one from the Materials Project"}, "values": {"net_doping_per_cm3": [1e+18, 1e+19, 1e+20, 1e+21], "seebeck_coefficient_microvolt_per_K": {"300 K": [-16, -12, 29, 16], "600 K": [-5, -1, 37, 37], "900 K": [3, 7, 37, 58]}, "seebeck_coefficient_with_scattering_by_density_of_states_microvolt_per_K": {"300 K": [57, 60, 46, -17], "600 K": [66, 65, 53, -20], "900 K": [62, 61, 52, -14]}, "seebeck_coefficient_by_axis_microvolt_per_K": {"a": {"300 K": [-9, -6, 32, 17], "600 K": [3, 7, 43, 39], "900 K": [13, 16, 45, 61]}, "c": {"300 K": [-54, -51, 4, -7], "600 K": [-64, -60, -17, -10], "900 K": [-66, -63, -37, -9]}}, "conductivity_over_relaxation_time_1e18_per_ohm_m_s": {"300 K": [11, 11, 12, 57], "600 K": [14, 14, 15, 56], "900 K": [18, 18, 20, 55]}, "conductivity_over_relaxation_time_by_axis_1e18_per_ohm_m_s": {"a": {"300 K": [14, 14, 16, 82], "600 K": [18, 18, 20, 81], "900 K": [24, 24, 26, 79]}, "c": {"300 K": [4.5, 4.4, 3.7, 7.6], "600 K": [5.5, 5.4, 4.9, 7.4], "900 K": [6.6, 6.5, 6.0, 7.2]}}, "undoped_seebeck_coefficient_microvolt_per_K": {"300 K": -16, "600 K": -6, "900 K": 3}, "undoped_seebeck_coefficient_with_scattering_by_density_of_states_microvolt_per_K": {"300 K": 57, "600 K": 66, "900 K": 62}, "undoped_seebeck_coefficient_by_axis_microvolt_per_K": {"a": {"300 K": -10, "600 K": 3, "900 K": 12}, "c": {"300 K": -54, "600 K": -64, "900 K": -66}}, "undoped_conductivity_over_relaxation_time_1e18_per_ohm_m_s": {"300 K": 11, "600 K": 14, "900 K": 18}, "undoped_conductivity_over_relaxation_time_by_axis_1e18_per_ohm_m_s": {"a": {"300 K": 14, "600 K": 18, "900 K": 24}, "c": {"300 K": 4.6, "600 K": 5.5, "900 K": 6.6}}, "undoped_carriers_of_each_sign_per_cm3": {"300 K": 6.6e+19, "600 K": 9.3e+19, "900 K": 1.4e+20}, "fermi_level_below_the_valence_band_top_eV": {"300 K": [0.25, 0.25, 0.31, 0.72], "600 K": [0.27, 0.28, 0.33, 0.7], "900 K": [0.3, 0.3, 0.34, 0.69]}, "conductivity_mass_in_electron_masses": {"300 K": [0.26, 0.26, 0.28, 0.49], "600 K": [0.28, 0.28, 0.29, 0.5], "900 K": [0.31, 0.31, 0.32, 0.51]}, "seebeck_mass_in_electron_masses": {"300 K": [0.3, 0.3, 0.37, 0.54], "600 K": [0.35, 0.36, 0.4, 0.62], "900 K": [0.41, 0.41, 0.44, 0.67]}, "highest_power_factor_over_relaxation_time_1e10_W_per_m_K2_s": {"300 K": 2.7, "600 K": 9.0, "900 K": 19}, "doping_at_that_power_factor_per_cm3": {"300 K": 3e+20, "600 K": 4e+20, "900 K": 1e+21}, "seebeck_coefficient_at_that_power_factor_microvolt_per_K": {"300 K": 33, "600 K": 55, "900 K": 58}, "overlap_of_these_bands_eV": 0.29}, "ground_state": {"method": "r²SCAN+rVV10", "program": "dft", "energy_above_hull_meV_per_atom": 0, "magnetic_order": "none"}, "notes_on_the_results": {"notes": ["The undoped crystal's own electrons and holes change the coefficient by 10 μV/K or more up to 10²⁰ per cm³ at 300 K, up to 10²⁰ at 600 K and up to 10²⁰ at 900 K, and the second set's often at heavier doping and lower temperature too. Those values, of which some even have their sign reversed, hang on the overlap, and on giving electrons and holes the same relaxation time. r²SCAN can close a real gap. HSE06 gives these bands no gap.", "The bands have an overlap of 0.29 eV, against an overlap of 0.17 eV without spin–orbit coupling. A narrow gap or an overlap can change much with the method, and these results with it.", "Within 0.3 eV of their top, the valence bands have maxima at Γ (one valley) and at Γ (one valley, 0.23 eV lower).", "The sums count the calculated bands' states within 1.2 eV of the band edges, with BoltzTraP2's limit on the Fermi function's argument (fd._FD_XMAX) set to 60. For the second set, our script finds the mean squared velocity at each energy in bins of 0.005 meV, on up to eight randomly shifted k-meshes.", "BoltzTraP2 interpolated the bands from 480 k-points that symmetry leaves distinct, and misses further points near the edges by about 1 meV. The crystal's lattice planes lie up to 9.5 Å apart, so each k-point near a band edge was put on a line of 16 across the zone, at right angles to those planes. As a check, the sums were repeated with lines of half as many, and with a Fourier series that is smoother from one line to the next, and on a coarser mesh of the interpolated bands, each time with other random shifts. That changes the given tables of Seebeck coefficients and conductivities by 3% or less, with a coefficient's size taken as at least 86 μV/K and at most 500.", "If the real crystal has a gap, even HSE06 may leave it too narrow or closed, since the structure was relaxed without one, which can move the bonds that set it.", "The undoped values hang on the overlap, and the coefficient above all on the assumption that electrons and holes have the same relaxation time. At 300 and 600 K the two sets disagree even in its sign, so the bands alone don't settle it.", "The highest power factor is sought among the dopings of 10¹⁷ to 10²¹ per cm³ that give the coefficient the carriers' own sign, and leave the Fermi level within 0.5 eV of the overlap. At 900 K it is still rising at one of those limits. At 300, 600 and 900 K its coefficient is under 100 μV/K in size, so the carriers' own conduction of heat would leave a poor thermoelectric.", "The remaining notes are on the crystal's structure and ground state.", "The ground state's bands, in r²SCAN+rVV10, touch or overlap only slightly, and that functional can close a real gap."]}, "run_times": {"this_property": ["r²SCAN single point, 3 runs (6 atoms): from 7 s (75 k-points) to 17 s (726 k-points) on 4 vCPUs (AMD EPYC), summing to 33 s.", "r²SCAN single point with band energies, 2 runs (6 atoms, 324 k-points): 11 s (bands at 8 k-points) and 20 s (bands at 114 k-points) on 4 vCPUs (AMD EPYC).", "r²SCAN single point with band energies (6 atoms, 324 k-points, bands at 330 k-points): 9 s on 16 vCPUs (AMD EPYC).", "r²SCAN+SOC single point with band energies, 4 runs (6 atoms, 405 k-points): from 12 s (bands at 30 k-points) to 23 s (bands at 131 k-points) on 16 vCPUs (AMD EPYC), summing to 70 s.", "r²SCAN+SOC single point with band energies (6 atoms, 405 k-points, bands at 216 k-points): 3.9 min on 4 vCPUs (Intel Xeon).", "BoltzTraP2, band interpolation and Boltzmann transport, 4 runs (6 atoms, 7 bands): from 29 s to 47 s (both of those: 480 irreducible k-points) on 4 vCPUs (AMD EPYC), summing to 2.6 min.", "BoltzTraP2, band interpolation and search for valleys (6 atoms, 7 bands, 270 irreducible k-points): 16 s on 4 vCPUs (Intel Xeon).", "Together these used 52 vCPU-minutes."]}}